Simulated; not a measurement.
{"formula": "YN", "space_group": "P6_3/mmc", "property": "band gap under pressure", "method": {"name": "r²SCAN, from cells of slightly less and more volume with the shape and atoms relaxed, at 0 K", "program": "dft", "known_error": "In our tests of r²SCAN on nine mostly stiff crystals without moments, the gap's dE/d ln V was on average 1.0 eV from the measured one and its dE/dP 7 meV per GPa, though a soft crystal's error per GPa can be many times that."}, "notes": ["The remaining notes are on the crystal's structure and ground state.", "The gap in r²SCAN is typically 20 to 30% too narrow, by our tests."], "caution": "Some of these results are doubtful; see the notes after them.", "values": {"gap_slope_with_pressure_meV_per_GPa": -7.3, "gap_slope_with_log_volume_eV": 1.0, "least_direct_gap_slope_with_log_volume_eV": 1.97, "hydrostatic_bulk_modulus_GPa": 137}, "structure": {"cell": {"a": 4.019, "c": 4.904}, "sites": [["Y", "2c", "1/3", "2/3", 0.25], ["N", "2d", "1/3", "2/3", 0.75]], "relaxed_in": "r²SCAN", "starting_structure": "a calculated one from the Materials Project"}, "ground_state": {"method": "r²SCAN", "program": "dft", "energy_above_hull_meV_per_atom": 105, "band_gap_eV": 1.11, "magnetic_order": "none"}, "notes_on_the_results": {"notes": ["With 2% less and more volume (steps of 0.02 in ln V), and the shape and atoms relaxed, the pressure changes by +2.85 and −2.63 GPa, which is a bulk modulus of 137 GPa. Each 1% of volume changes a by 0.35% and c by 0.29%.", "The r²SCAN gap changes by −21 meV when squeezed and by +19 meV when stretched, so dE/d ln V is 1.00 eV and dE/dP is −7.3 meV per GPa.", "The least direct gap changes by −41 meV when squeezed and by +38 meV when stretched, so its dE/d ln V is 1.97 eV and its dE/dP is −14.4 meV per GPa.", "A slope of under 1 eV in the volume is within the method's error, so even its sign is unsure.", "The remaining notes are on the crystal's structure and ground state.", "The crystal lies 105 meV per atom above another structure of this formula, a measured one (COD 1538753) in space group Fm-3m."]}, "run_times": {"this_property": ["r²SCAN relaxation in a fixed cell, 5 runs (4 atoms, 648 k-points, 1 step): 4 to 5 s each on 4 vCPUs (AMD EPYC), summing to 22 s.", "r²SCAN single point with band energies, 3 runs (4 atoms, 180 k-points): from 3 s (bands at 49 k-points) to 4 s (bands at 53 k-points) on 4 vCPUs (AMD EPYC), summing to 10 s.", "Together these used 2.1 vCPU-minutes."]}}